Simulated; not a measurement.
{"formula": "Sc4Ni3Au", "space_group": "R-3m", "property": "relaxed structure and formation energy", "method": {"name": "r²SCAN", "program": "our DFT code", "known_error": "On alloys and other crystals with few anions or none in our tests, it missed measured formation enthalpies by 0.05 eV per atom and volumes by 1.5% on average. Its competing phases and elements may have used any of our builds. Put on one zero, their energies agreed within 0.13 meV per atom in nine of ten, but about one magnetic run in fifty ended in another state."}, "notes": ["A learned potential took the relaxation's first steps, and DFT finished it. No distortion of lower symmetry was looked for, except any that an order of spins or orbitals brings, so the crystal may be unstable against one.", "The values with spin–orbit coupling rest on a further run, with no atom moved. All the others leave it out. In our tests on six compounds, our DFT code and VASP differed by 0.01 eV per atom on average in the coupling's effect on the formation energy.", "The hull is built from a list of measured and predicted phases of these elements, in the same method. Most of those were relaxed by a learned potential and then loosely by DFT, which in a few left the potential's cell as it was.", "In our tests the cohesive energies of 22 transition metals missed by 0.4 eV per atom on average, and a compound carries its elements' errors in proportion.", "The states at the Fermi level are averaged over about 0.1 eV.", "A label such as Sc1 counts that element's sites, in the structure's order.", "The formation energy is relative to hcp Sc (ferromagnetic in r²SCAN, unlike the real metal; the moments lower that metal by about 40 meV per Sc atom), ferromagnetic fcc Ni and fcc Au.", "Our list of phases has no other structure of this formula, so none was compared."], "values": {"formation_energy_eV_per_atom": -0.543, "energy_above_hull_meV_per_atom": 25, "cohesive_energy_eV_per_atom": 4.73, "band_gap_eV": 0.0, "states_at_fermi_level_per_eV_per_atom": 0.64, "unenhanced_sommerfeld_coefficient_mJ_per_K2_per_mol_of_atoms": 1.51, "density_g_per_cm3": 6.91, "volume_Å3_per_atom": 16.62, "magnetic_order": "none", "formation_energy_with_spin_orbit_eV_per_atom": -0.554, "band_gap_with_spin_orbit_eV": 0.0, "states_at_fermi_level_with_spin_orbit_per_eV_per_atom": 0.63, "dimensions_of_bonding": 3, "is_polar": false, "nearest_neighbours_Å": {"Sc–Ni": 2.65, "Sc–Au": 2.82}, "neighbours": {"Sc1": "5 Ni (1 at 2.67, 3 at 2.76 and 1 at 2.95 Å), 3 Au at 2.82 Å and 6 Sc (3 at 3.20 and 3 at 3.35 Å)", "Sc2": "7 Ni (1 at 2.65, 3 at 2.75 and 3 at 2.80 Å), 1 Au at 2.88 Å and 6 Sc (3 at 3.11 and 3 at 3.20 Å)", "Ni1": "8 Sc (2 at 2.67 and 6 at 2.75 Å) and 6 Ni at 3.19 Å", "Ni2": "8 Sc at 2.65 to 2.95 Å, 3 Ni at 3.19 Å and 3 Au at 3.24 Å", "Au": "8 Sc (6 at 2.82 and 2 at 2.88 Å) and 6 Ni at 3.24 Å"}, "lowest_mixture_of_other_formulas": [{"formula": "Sc2Au", "space_group": "Pnma", "share_of_atoms": 0.375, "formation_energy_eV_per_atom": -0.715, "structure_is_from": "the Materials Project"}, {"formula": "ScNi2", "space_group": "Fd-3m", "share_of_atoms": 0.375, "formation_energy_eV_per_atom": -0.488, "structure_is_from": "the Materials Project"}, {"formula": "ScNi", "space_group": "Pm-3m", "share_of_atoms": 0.25, "formation_energy_eV_per_atom": -0.466, "structure_is_from": "the Materials Project"}], "energy_above_that_mixture_meV_per_atom": 25}, "structure": {"cell": {"a": 4.543, "c": 22.312}, "sites": [["Sc", "6c", 0, 0, 0.1198], ["Sc", "6c", 0, 0, 0.371], ["Ni", "3a", 0, 0, 0], ["Ni", "6c", 0, 0, 0.252], ["Au", "3b", 0, 0, 0.5]], "relaxed_in": "r²SCAN", "before_relaxation": {"source": "a calculated one from the Alexandria database", "space_group": "R-3m", "cell": {"a": 4.575, "c": 22.467}, "sites": [["Sc", "6c", 0, 0, 0.1197], ["Sc", "6c", 0, 0, 0.3709], ["Ni", "3a", 0, 0, 0], ["Ni", "6c", 0, 0, 0.2516], ["Au", "3b", 0, 0, 0.5]]}}, "notes_on_the_results": {"notes": ["No state is clearly lower than this one, of those found from ten collinear starts."]}, "run_times": {"relaxation_and_ground_state": ["The learned potential PET-OMat, first guess at the structure, which DFT may not use (8 atoms): 9 s on 4 vCPUs (AMD EPYC).", "Our DFT code, r²SCAN single point, 11 runs: from 8 s (8 atoms, 64 k-points, spin-polarised) to 38 s (16 atoms, 128 k-points, spin-polarised, light settings) on 4 vCPUs (AMD EPYC), summing to 3.6 min.", "Our DFT code, r²SCAN single point, 3 runs (spin-polarised): from 17 s (16 atoms, 128 k-points, light settings) to 35 s (8 atoms, 864 k-points) on 16 vCPUs (AMD EPYC), summing to 80 s.", "Our DFT code, r²SCAN relaxation, 2 runs (8 atoms, 256 k-points, spin-polarised, 4 steps): 14 to 15 s each on 16 vCPUs (AMD EPYC).", "Our DFT code, r²SCAN single point with band energies (8 atoms, 392 k-points, bands at 180 k-points): 9 s on 16 vCPUs (AMD EPYC).", "Our DFT code, r²SCAN single point with density of states (8 atoms, 196 k-points, 1,568-point k-mesh for the density of states): 15 s on 4 vCPUs (AMD EPYC).", "Our DFT code, r²SCAN+SOC single point with density of states (8 atoms, 196 k-points, 1,568-point k-mesh for the density of states): 24 s on 16 vCPUs (AMD EPYC).", "Together these used 54 vCPU-minutes."]}}